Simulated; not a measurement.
{"formula": "Ag2HgGeS4", "space_group": "Pc", "property": "surface energy and band edges", "of": {"face": "(0 3 2)", "terminations": ["AgHgS (out of Ag2HgGeS3), with S at 0.18 Å, HgGeS2 (out of Ag2HgGeS3) at 1.81 Å and Ag2HgGeS3 at 2.01 Å beneath it as cut", "Ag2S (out of Ag2HgGeS3), with S at 0.23 Å, AgGeS2 (out of Ag2HgGeS3) at 1.82 Å and Ag2HgGeS3 at 2.01 Å beneath it as cut"]}, "method": {"name": "r²SCAN on a slab", "program": "dft"}, "notes": ["The cut isn't flat, but goes round some atoms.", "The cut breaks 5.4 Ag–S (2.55 to 2.59 Å) and 3.2 Hg–S (2.54 to 2.61 Å) bonds per nm², for the two new faces together.", "The slab's two sides differ, so its energy and stress are their means, and any pair of numbers is in the order of the terminations.", "The slab is bare and stoichiometric. A learned potential (PET-OMat) chose its cut.", "The values leave out spin–orbit coupling.", "The remaining notes are on the crystal's structure and ground state.", "r²SCAN puts Cu's and Ag's filled d levels too high, so such a compound's gap is typically 0.6 to 1.1 eV too narrow, and can close."], "caution": "Some of these results are doubtful; see the notes after them.", "values": {"mean_surface_energy_J_per_m2": null, "ionisation_energy_eV": null, "electron_affinity_eV": null}, "structure": {"cell": {"a": 6.661, "b": 6.928, "c": 10.405, "beta": 129.46}, "sites": [["Ag", "2a", 0, 0.1512, 0], ["Ag", "2a", 0.2283, 0.317, 0.7537], ["Hg", "2a", 0.7211, 0.3116, 0.2383], ["Ge", "2a", 0.491, 0.1822, 0.4975], ["S", "2a", 0.1596, 0.1835, 0.5001], ["S", "2a", 0.3676, 0.3322, 0.267], ["S", "2a", 0.6081, 0.1179, 0.9922], ["S", "2a", 0.8278, 0.3295, 0.7285]], "relaxed_in": "r²SCAN", "starting_structure": "a calculated one from the Materials Project", "slab": {"atoms": 144, "thickness_A": 18.0, "surface_cell": {"a": 6.66, "b": 27.8, "gamma": 90.3}}}, "ground_state": {"method": "r²SCAN", "program": "dft", "energy_above_hull_meV_per_atom": 0, "magnetic_order": "none"}, "notes_on_the_results": {"notes": ["As cut, the slab seems to have an electric field inside, from a polar cut or from charge that passes between its sides, and it wasn't relaxed. Another termination of this face needn't have one. Such a field tilts a slab's levels, and makes its energy depend on its thickness. So its figures are unreliable, and none is given as a value."], "on_the_method": {"known_error": "None applies, since it gives no value."}}, "run_times": {"this_property": ["The learned potential PET-OMat, first guess at the structure, which DFT may not use (16 atoms): 11 s on 4 vCPUs (AMD EPYC).", "The learned potential PET-OMat, screening and relaxations of candidate slabs, 4 runs (at most 128 atoms): from 89 s (1 face) to 11 min (16 faces) on 16 vCPUs (AMD EPYC), summing to 17 min.", "r²SCAN relaxation in a fixed cell, 4 runs (cell with vacuum): from 47 s (32 atoms, 12 k-points, 6 steps) to 4.0 min (96 atoms, 6 k-points, 7 steps) on 16 vCPUs (AMD EPYC), summing to 8.9 min.", "r²SCAN single point, 21 runs: from 12 s (16 atoms, 100 k-points) to 13 min (144 atoms, 18 k-points, cell with vacuum) on 16 vCPUs, summing to 54 min.", "r²SCAN single point (32 atoms, 6 k-points, cell with vacuum): 40 s on 4 vCPUs (AMD EPYC).", "r²SCAN single point with band energies, 2 runs (cell with vacuum): 3.1 min (48 atoms, 20 k-points, bands at 20 k-points) and 5.5 min (96 atoms, 9 k-points, bands at 14 k-points) on 16 vCPUs (AMD EPYC).", "r²SCAN single point with band energies (16 atoms, 54 k-points, bands at 1 k-point): 37 s on 4 vCPUs (AMD EPYC).", "HSE06 single point with band energies (16 atoms, 54 k-points, bands at 1 k-point): 39 s on 32 vCPUs (AMD EPYC).", "HSE06 single point (32 atoms, 6 k-points, cell with vacuum): 6.0 min on 16 vCPUs (AMD EPYC).", "Together these used 26 vCPU-hours.", "These runs were for 6 cuts of its faces together."]}}